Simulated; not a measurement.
{"material": "amorphous Hf₀.₉Ca₀.₁O₁.₁₆N₀.₅ on 4H-SiC", "family": "amorphous insulators on GaN and silicon carbide", "design": {"channel": "4H-SiC", "host": "Hf", "guest": "Ca", "share": 0.1, "nitrogen": 0.3}, "what": "one periodic stack of amorphous Hf₀.₉Ca₀.₁O₁.₁₆N₀.₅ and 4H-SiC(0001), with two interfaces", "formula": "Ca4Hf34C120H24N22O51Si120", "method": "Quenched from the melt with the learned potential PET-MAD, and partly relaxed in r²SCAN with the channel's inner planes held. The barriers use this stack's line-up, HSE06 edges for the channel, and dielectric-dependent PBE0 edges for the vibrating glass. The channel is two mirrored halves, whose backs are capped with hydrogen and face each other across a gap.", "check_against_measurements": {"summary": "Barriers for holes were compared with 18 photoemission values from three groups, mostly of simple oxides on GaN. A change of insulator within one group's values was 0.63 eV off, against 1.03 eV for predicting no change, but among the metal oxides alone it was hardly better than predicting no change. Barriers for electrons failed the same check (1.6 eV off, no better than no change), and oxynitrides, the interface's own dipole and the other properties are unchecked.", "properties": {"barrier for holes": {"bar": "missed, with an error in a change of 0.63 eV, where 0.5 was allowed and predicting no change gives 1.03", "least_change_taken_as_resolved": "0.65 eV"}}, "failed": {"barrier for electrons": "an error in a change of 1.63 eV, against a bar of 0.50 and 1.60 for predicting no change"}}, "known_limit": "Against 12 measured cases on GaN and SiC, ten of this method's conduction edges were within about 0.8 eV, as often high as low. MgO's was about 3 eV too low, and that of an oxide of Al and Ti 1.5 eV too high. So a change in the barrier for electrons between insulators was no better than predicting none.", "caveats": ["By our own rule, a cell is partly crystallised if its cations' strongest Bragg peak is over half a perfect crystal's. Glassy ones have 0.15 to 0.4 of it, and some lie between.", "The hybrid's gaps of these glasses can miss those of real films by about 2 eV either way. Silica's is 9.9 eV against a measured 8.9 (Afanas'ev and Stesmans, 2000), and MgO's barriers on GaN are 2.3 eV for holes and 0.1 for electrons, against a measured 1.2 and 2.8 (Supardan and colleagues, 2019)."], "against_photoemission": "This very pair wasn't compared. In the check's HfO₂ on 4H-SiC, the insulator's conduction edge over the channel's valence edge is 0.23 eV above one group's measured value, and the barrier for holes is 0.57 eV above one group's measured value. Nitrogen moves the valence edge, and this design may miss by another amount.", "quench_ps": 13.8, "partly_crystallised": false, "strongest_bragg_peak_of_the_cations": 0.307, "barriers_ev": {"electrons": -0.337, "holes": 1.438}, "r2scan_gap_at_one_k_point_ev": 2.318, "largest_force_left_ev_angstrom": 0.108, "structure_from_learned_potential": {"lattice_angstrom": [[9.228, 5.328, 0.0], [-9.228, 5.328, 0.0], [0.0, 0.0, 43.973]], "sites_fractional": [["Si", 0.0006, 0.5036, 0.6219], ["Si", 0.1676, 0.8321, 0.622], ["Si", 0.995, 0.0048, 0.6232], ["Si", 0.1671, 0.3373, 0.6262], ["Si", 0.3358, 0.6679, 0.623], ["Si", 0.3323, 0.1693, 0.6254], ["Si", 0.5006, 0.4998, 0.6252], ["Si", 0.667, 0.8408, 0.622], ["Si", 0.4971, 0.9987, 0.6231], ["Si", 0.6645, 0.3324, 0.6227], ["Si", 0.8329, 0.6682, 0.6238], ["Si", 0.8365, 0.1767, 0.6218], ["C", 0.169, 0.6676, 0.6082], ["C", 0.3328, 0.0026, 0.6093], ["C", 0.1668, 0.1704, 0.6102], ["C", 0.3348, 0.5006, 0.6103], ["C", 0.4985, 0.835, 0.6083], ["C", 0.4992, 0.3345, 0.6095], ["C", 0.6659, 0.6697, 0.6102], ["C", 0.8314, 0.006, 0.6076], ["C", 0.6641, 0.1664, 0.6091], ["C", 0.8312, 0.5004, 0.6089], ["C", 1.0, 0.8355, 0.6099], ["C", 0.0039, 0.3382, 0.6085], ["Si", 0.1673, 0.6666, 0.5656], ["Si", 0.3332, 0.0009, 0.5662], ["Si", 0.167, 0.1679, 0.5669], ["Si", 0.3334, 0.4995, 0.5667], ["Si", 0.4995, 0.8337, 0.5656], ["Si", 0.4995, 0.3336, 0.5664], ["Si", 0.6662, 0.6668, 0.5665], ["Si", 0.8332, 0.0013, 0.5654], ["Si", 0.6659, 0.1663, 0.5659], ["Si", 0.8326, 0.5, 0.5659], ["Si", 0.9999, 0.8337, 0.5663], ["Si", 0.0013, 0.3339, 0.5659], ["C", 0.1667, 0.5, 0.5518], ["C", 0.3333, 0.8333, 0.5518], ["C", 0.1667, 1.0, 0.5518], ["C", 0.3333, 0.3333, 0.5518], ["C", 0.5, 0.6667, 0.5518], ["C", 0.5, 0.1667, 0.5518], ["C", 0.6667, 0.5, 0.5518], ["C", 0.8333, 0.8333, 0.5518], ["C", 0.6667, 1.0, 0.5518], ["C", 0.8333, 0.3333, 0.5518], ["C", 0.0, 0.6667, 0.5518], ["C", 0.0, 0.1667, 0.5518], ["Si", 0.1667, 0.5, 0.5087], ["Si", 0.3333, 0.8333, 0.5087], ["Si", 0.1667, 1.0, 0.5087], ["Si", 0.3333, 0.3333, 0.5087], ["Si", 0.5, 0.6667, 0.5087], ["Si", 0.5, 0.1667, 0.5087], ["Si", 0.6667, 0.5, 0.5087], ["Si", 0.8333, 0.8333, 0.5087], ["Si", 0.6667, 1.0, 0.5087], ["Si", 0.8333, 0.3333, 0.5087], ["Si", 0.0, 0.6667, 0.5087], ["Si", 0.0, 0.1667, 0.5087], ["C", 0.1667, 0.6667, 0.4943], ["C", 0.3333, 0.0, 0.4943], ["C", 0.1667, 0.1667, 0.4943], ["C", 0.3333, 0.5, 0.4943], ["C", 0.5, 0.8333, 0.4943], ["C", 0.5, 0.3333, 0.4943], ["C", 0.6667, 0.6667, 0.4943], ["C", 0.8333, 0.0, 0.4943], ["C", 0.6667, 0.1667, 0.4943], ["C", 0.8333, 0.5, 0.4943], ["C", 0.0, 0.8333, 0.4943], ["C", 0.0, 0.3333, 0.4943], ["Si", 0.1667, 0.6667, 0.4514], ["Si", 0.3333, 0.0, 0.4514], ["Si", 0.1667, 0.1667, 0.4514], ["Si", 0.3333, 0.5, 0.4514], ["Si", 0.5, 0.8333, 0.4514], ["Si", 0.5, 0.3333, 0.4514], ["Si", 0.6667, 0.6667, 0.4514], ["Si", 0.8333, 0.0, 0.4514], ["Si", 0.6667, 0.1667, 0.4514], ["Si", 0.8333, 0.5, 0.4514], ["Si", 0.0, 0.8333, 0.4514], ["Si", 0.0, 0.3333, 0.4514], ["C", 1.0, 0.5, 0.4372], ["C", 0.1667, 0.8333, 0.4372], ["C", 0.0, 0.0, 0.4372], ["C", 0.1667, 0.3333, 0.4372], ["C", 0.3333, 0.6667, 0.4372], ["C", 0.3333, 0.1667, 0.4372], ["C", 0.5, 0.5, 0.4372], ["C", 0.6667, 0.8333, 0.4372], ["C", 0.5, 1.0, 0.4372], ["C", 0.6667, 0.3333, 0.4372], ["C", 0.8333, 0.6667, 0.4372], ["C", 0.8333, 0.1667, 0.4372], ["Si", 1.0, 0.5, 0.3942], ["Si", 0.1667, 0.8333, 0.3942], ["Si", 0.0, 0.0, 0.3942], ["Si", 0.1667, 0.3333, 0.3942], ["Si", 0.3333, 0.6667, 0.3942], ["Si", 0.3333, 0.1667, 0.3942], ["Si", 0.5, 0.5, 0.3942], ["Si", 0.6667, 0.8333, 0.3942], ["Si", 0.5, 1.0, 0.3942], ["Si", 0.6667, 0.3333, 0.3942], ["Si", 0.8333, 0.6667, 0.3942], ["Si", 0.8333, 0.1667, 0.3942], ["C", 0.1667, 0.6667, 0.3798], ["C", 0.3333, 0.0, 0.3798], ["C", 0.1667, 0.1667, 0.3798], ["C", 0.3333, 0.5, 0.3798], ["C", 0.5, 0.8333, 0.3798], ["C", 0.5, 0.3333, 0.3798], ["C", 0.6667, 0.6667, 0.3798], ["C", 0.8333, 0.0, 0.3798], ["C", 0.6667, 0.1667, 0.3798], ["C", 0.8333, 0.5, 0.3798], ["C", 0.0, 0.8333, 0.3798], ["C", 0.0, 0.3333, 0.3798], ["H", 0.1667, 0.6667, 0.3555], ["H", 0.3333, 0.0, 0.3555], ["H", 0.1667, 0.1667, 0.3555], ["H", 0.3333, 0.5, 0.3555], ["H", 0.5, 0.8333, 0.3555], ["H", 0.5, 0.3333, 0.3555], ["H", 0.6667, 0.6667, 0.3555], ["H", 0.8333, 0.0, 0.3555], ["H", 0.6667, 0.1667, 0.3555], ["H", 0.8333, 0.5, 0.3555], ["H", 0.0, 0.8333, 0.3555], ["H", 0.0, 0.3333, 0.3555], ["Si", 0.9952, 0.5016, 0.0003], ["Si", 0.1613, 0.8326, 0.9977], ["Si", 0.995, 0.0018, 0.0006], ["Si", 0.1631, 0.3353, 0.0024], ["Si", 0.3272, 0.6669, 0.0022], ["Si", 0.3246, 0.1668, 0.9977], ["Si", 0.4971, 0.5045, 0.9998], ["Si", 0.666, 0.8357, 0.9991], ["Si", 0.4979, 0.0005, 0.9974], ["Si", 0.6648, 0.3404, 0.9978], ["Si", 0.8324, 0.6712, 0.0001], ["Si", 0.8295, 0.1697, 0.9996], ["C", 0.1621, 0.6678, 0.0146], ["C", 0.3307, 0.0014, 0.012], ["C", 0.163, 0.1678, 0.0147], ["C", 0.3311, 0.5021, 0.015], ["C", 0.4976, 0.8346, 0.0135], ["C", 0.4956, 0.3346, 0.0126], ["C", 0.6649, 0.669, 0.0139], ["C", 0.8288, 0.0026, 0.0143], ["C", 0.6623, 0.1704, 0.0129], ["C", 0.8295, 0.5029, 0.0139], ["C", 0.9978, 0.8356, 0.0142], ["C", 0.9959, 0.3349, 0.0147], ["Si", 0.1658, 0.6672, 0.0573], ["Si", 0.3331, 0.0005, 0.056], ["Si", 0.1664, 0.1665, 0.0574], ["Si", 0.3334, 0.5004, 0.0578], ["Si", 0.5, 0.8342, 0.0569], ["Si", 0.4994, 0.3331, 0.0564], ["Si", 0.6667, 0.6671, 0.0571], ["Si", 0.8324, 0.0004, 0.0571], ["Si", 0.6654, 0.1674, 0.0565], ["Si", 0.8323, 0.5003, 0.057], ["Si", 0.9999, 0.8335, 0.057], ["Si", 0.9989, 0.3333, 0.0575], ["C", 0.1667, 0.5, 0.0715], ["C", 0.3333, 0.8333, 0.0715], ["C", 0.1667, 1.0, 0.0715], ["C", 0.3333, 0.3333, 0.0715], ["C", 0.5, 0.6667, 0.0715], ["C", 0.5, 0.1667, 0.0715], ["C", 0.6667, 0.5, 0.0715], ["C", 0.8333, 0.8333, 0.0715], ["C", 0.6667, 1.0, 0.0715], ["C", 0.8333, 0.3333, 0.0715], ["C", 0.0, 0.6667, 0.0715], ["C", 0.0, 0.1667, 0.0715], ["Si", 0.1667, 0.5, 0.1145], ["Si", 0.3333, 0.8333, 0.1145], ["Si", 0.1667, 1.0, 0.1145], ["Si", 0.3333, 0.3333, 0.1145], ["Si", 0.5, 0.6667, 0.1145], ["Si", 0.5, 0.1667, 0.1145], ["Si", 0.6667, 0.5, 0.1145], ["Si", 0.8333, 0.8333, 0.1145], ["Si", 0.6667, 1.0, 0.1145], ["Si", 0.8333, 0.3333, 0.1145], ["Si", 0.0, 0.6667, 0.1145], ["Si", 0.0, 0.1667, 0.1145], ["C", 0.1667, 0.6667, 0.1289], ["C", 0.3333, 0.0, 0.1289], ["C", 0.1667, 0.1667, 0.1289], ["C", 0.3333, 0.5, 0.1289], ["C", 0.5, 0.8333, 0.1289], ["C", 0.5, 0.3333, 0.1289], ["C", 0.6667, 0.6667, 0.1289], ["C", 0.8333, 0.0, 0.1289], ["C", 0.6667, 0.1667, 0.1289], ["C", 0.8333, 0.5, 0.1289], ["C", 0.0, 0.8333, 0.1289], ["C", 0.0, 0.3333, 0.1289], ["Si", 0.1667, 0.6667, 0.1718], ["Si", 0.3333, 0.0, 0.1718], ["Si", 0.1667, 0.1667, 0.1718], ["Si", 0.3333, 0.5, 0.1718], ["Si", 0.5, 0.8333, 0.1718], ["Si", 0.5, 0.3333, 0.1718], ["Si", 0.6667, 0.6667, 0.1718], ["Si", 0.8333, 0.0, 0.1718], ["Si", 0.6667, 0.1667, 0.1718], ["Si", 0.8333, 0.5, 0.1718], ["Si", 0.0, 0.8333, 0.1718], ["Si", 0.0, 0.3333, 0.1718], ["C", 1.0, 0.5, 0.186], ["C", 0.1667, 0.8333, 0.186], ["C", 0.0, 0.0, 0.186], ["C", 0.1667, 0.3333, 0.186], ["C", 0.3333, 0.6667, 0.186], ["C", 0.3333, 0.1667, 0.186], ["C", 0.5, 0.5, 0.186], ["C", 0.6667, 0.8333, 0.186], ["C", 0.5, 1.0, 0.186], ["C", 0.6667, 0.3333, 0.186], ["C", 0.8333, 0.6667, 0.186], ["C", 0.8333, 0.1667, 0.186], ["Si", 1.0, 0.5, 0.229], ["Si", 0.1667, 0.8333, 0.229], ["Si", 0.0, 0.0, 0.229], ["Si", 0.1667, 0.3333, 0.229], ["Si", 0.3333, 0.6667, 0.229], ["Si", 0.3333, 0.1667, 0.229], ["Si", 0.5, 0.5, 0.229], ["Si", 0.6667, 0.8333, 0.229], ["Si", 0.5, 1.0, 0.229], ["Si", 0.6667, 0.3333, 0.229], ["Si", 0.8333, 0.6667, 0.229], ["Si", 0.8333, 0.1667, 0.229], ["C", 0.1667, 0.6667, 0.2434], ["C", 0.3333, 0.0, 0.2434], ["C", 0.1667, 0.1667, 0.2434], ["C", 0.3333, 0.5, 0.2434], ["C", 0.5, 0.8333, 0.2434], ["C", 0.5, 0.3333, 0.2434], ["C", 0.6667, 0.6667, 0.2434], ["C", 0.8333, 0.0, 0.2434], ["C", 0.6667, 0.1667, 0.2434], ["C", 0.8333, 0.5, 0.2434], ["C", 0.0, 0.8333, 0.2434], ["C", 0.0, 0.3333, 0.2434], ["H", 0.1667, 0.6667, 0.2677], ["H", 0.3333, 0.0, 0.2677], ["H", 0.1667, 0.1667, 0.2677], ["H", 0.3333, 0.5, 0.2677], ["H", 0.5, 0.8333, 0.2677], ["H", 0.5, 0.3333, 0.2677], ["H", 0.6667, 0.6667, 0.2677], ["H", 0.8333, 0.0, 0.2677], ["H", 0.6667, 0.1667, 0.2677], ["H", 0.8333, 0.5, 0.2677], ["H", 0.0, 0.8333, 0.2677], ["H", 0.0, 0.3333, 0.2677], ["O", 0.3527, 0.6835, 0.6607], ["Hf", 0.8692, 0.9716, 0.8079], ["O", 0.8437, 0.2001, 0.6595], ["Hf", 0.301, 0.5907, 0.7449], ["O", 0.1384, 0.3989, 0.7314], ["Hf", 0.0285, 0.3946, 0.6908], ["O", 0.5154, 0.6261, 0.8474], ["O", 0.7167, 0.4981, 0.8449], ["N", 0.6698, 0.3553, 0.9568], ["O", 0.7503, 0.1289, 0.8966], ["O", 0.6984, 0.6173, 0.7219], ["O", 0.1649, 0.6318, 0.7142], ["Hf", 0.0463, 0.1935, 0.7513], ["O", 0.9904, 0.4627, 0.7736], ["N", 0.3396, 0.1743, 0.6648], ["N", 0.9869, 0.0035, 0.9619], ["Hf", 0.0588, 0.929, 0.8639], ["Hf", 0.312, 0.8033, 0.6895], ["N", 0.0998, 0.6582, 0.83], ["N", 0.0102, 0.9924, 0.7735], ["O", 0.3196, 0.6568, 0.9637], ["Hf", 0.8044, 0.2876, 0.7476], ["N", 0.5079, 0.9478, 0.7909], ["O", 0.1507, 0.3009, 0.7915], ["O", 0.0067, 0.8157, 0.7261], ["Hf", 0.9417, 0.3446, 0.8795], ["O", 0.3395, 0.1747, 0.7776], ["O", 0.5791, 0.1378, 0.8499], ["Hf", 0.701, 0.6704, 0.8707], ["O", 0.851, 0.7003, 0.9032], ["O", 0.6632, 0.8208, 0.8963], ["N", 0.8466, 0.6341, 0.7758], ["O", 0.6572, 0.3206, 0.6609], ["Hf", 0.8238, 0.7863, 0.7498], ["Hf", 0.8269, 0.0282, 0.6831], ["O", 0.8351, 0.6775, 0.9614], ["N", 0.5073, 0.9897, 0.9572], ["O", 0.1613, 0.3422, 0.9646], ["Hf", 0.4943, 0.1515, 0.6905], ["N", 0.1766, 0.1543, 0.7227], ["Ca", 0.5592, 0.6857, 0.6937], ["Hf", 0.84, 0.8467, 0.9352], ["O", 0.8259, 0.6549, 0.6609], ["O", 0.0407, 0.2965, 0.9128], ["O", 0.5612, 0.4798, 0.8938], ["O", 0.0012, 0.5082, 0.6586], ["Hf", 0.347, 0.4584, 0.8744], ["O", 0.3897, 0.3089, 0.8457], ["Hf", 0.1205, 0.1719, 0.9346], ["Hf", 0.4895, 0.7927, 0.9373], ["Hf", 0.1106, 0.4679, 0.8122], ["O", 0.6282, 0.1165, 0.7259], ["N", 0.682, 0.8089, 0.7815], ["Hf", 0.8925, 0.6261, 0.8194], ["O", 0.8868, 0.311, 0.8334], ["O", 0.0166, 0.0039, 0.9024], ["O", 0.1536, 0.8218, 0.9614], ["Ca", 0.1183, 0.9628, 0.6851], ["O", 0.4101, 0.5007, 0.728], ["N", 0.8212, 0.1218, 0.7764], ["N", 0.6684, 0.8281, 0.9597], ["N", 0.1708, 0.3522, 0.666], ["Hf", 0.2805, 0.8501, 0.8085], ["N", 0.8661, 0.4545, 0.7169], ["O", 0.7692, 0.3763, 0.8965], ["O", 0.5025, 0.4925, 0.663], ["O", 0.1792, 0.8214, 0.6593], ["O", 0.8227, 0.1768, 0.9623], ["Hf", 0.5975, 0.963, 0.8735], ["O", 0.4032, 0.8128, 0.8451], ["Hf", 0.6214, 0.948, 0.7526], ["O", 0.0441, 0.09, 0.8381], ["O", 0.297, 0.3059, 0.9066], ["Hf", 0.6898, 0.1515, 0.8101], ["Hf", 0.2179, 0.6898, 0.8745], ["O", 0.704, 0.9669, 0.835], ["Hf", 0.871, 0.5398, 0.9307], ["N", 0.1892, 0.8122, 0.7681], ["Ca", 0.5555, 0.4158, 0.7597], ["Hf", 0.5758, 0.3108, 0.8693], ["Hf", 0.1953, 0.0022, 0.7514], ["Hf", 0.2374, 0.1869, 0.8146], ["O", 0.4263, 0.8754, 0.9014], ["N", 0.9926, 0.5038, 0.9614], ["N", 0.9698, 0.0074, 0.6609], ["Hf", 0.1447, 0.4931, 0.9367], ["O", 0.323, 0.9816, 0.7128], ["O", 0.6645, 0.8623, 0.6592], ["N", 0.8734, 0.7953, 0.8387], ["O", 0.1733, 0.8506, 0.8834], ["O", 0.9082, 0.1992, 0.7166], ["O", 0.7509, 0.8999, 0.7216], ["Ca", 0.2991, 0.9728, 0.9283], ["Hf", 0.4729, 0.3445, 0.9366], ["O", 0.4863, 0.9919, 0.6615], ["O", 0.6755, 0.2892, 0.7813], ["Hf", 0.0098, 0.639, 0.7479], ["O", 0.4962, 0.1929, 0.9075], ["N", 0.3067, 0.1749, 0.9582], ["Hf", 0.7315, 0.4962, 0.6914], ["N", 0.0432, 0.5495, 0.9015], ["N", 0.1696, 0.453, 0.8562], ["O", 0.3353, 0.6028, 0.9055], ["O", 0.4921, 0.5065, 0.9624], ["Hf", 0.5101, 0.7556, 0.8117], ["O", 0.5305, 0.3319, 0.7124], ["Hf", 0.3151, 0.3245, 0.6936], ["O", 0.4487, 0.7881, 0.7244], ["O", 0.2221, 0.9915, 0.8282], ["N", 0.3161, 0.6182, 0.7915], ["Hf", 0.6706, 0.1754, 0.9364]]}, "structure_after_r2scan": {"lattice_angstrom": [[9.228, 5.328, 0.0], [-9.228, 5.328, 0.0], [0.0, 0.0, 43.973]], "sites_fractional": [["Si", 0.9987, 0.501, 0.6225], ["Si", 0.1707, 0.8292, 0.623], ["Si", 0.9973, 0.003, 0.6239], ["Si", 0.1683, 0.3353, 0.6251], ["Si", 0.3373, 0.6654, 0.6223], ["Si", 0.3344, 0.1682, 0.6252], ["Si", 0.4988, 0.4971, 0.6247], ["Si", 0.6679, 0.8391, 0.6225], ["Si", 0.4998, 0.9974, 0.6226], ["Si", 0.666, 0.3315, 0.6217], ["Si", 0.8322, 0.6665, 0.6241], ["Si", 0.8368, 0.174, 0.6222], ["C", 0.1684, 0.6643, 0.6087], ["C", 0.3341, 0.0006, 0.6096], ["C", 0.1679, 0.1681, 0.6101], ["C", 0.3351, 0.4989, 0.6093], ["C", 0.5003, 0.8336, 0.6082], ["C", 0.5002, 0.3333, 0.6092], ["C", 0.6658, 0.6681, 0.6104], ["C", 0.8331, 0.004, 0.6081], ["C", 0.6659, 0.1653, 0.6088], ["C", 0.832, 0.5003, 0.6087], ["C", 0.002, 0.8335, 0.6107], ["C", 0.0033, 0.3369, 0.6088], ["Si", 0.1669, 0.6659, 0.5658], ["Si", 0.3332, 0.0004, 0.5663], ["Si", 0.1671, 0.1671, 0.5668], ["Si", 0.3335, 0.4993, 0.5663], ["Si", 0.5, 0.8335, 0.5656], ["Si", 0.4994, 0.3333, 0.5662], ["Si", 0.6661, 0.6666, 0.5666], ["Si", 0.8333, 0.0009, 0.5657], ["Si", 0.6662, 0.1659, 0.5657], ["Si", 0.8329, 0.5001, 0.5659], ["Si", 0.0005, 0.8334, 0.5667], ["Si", 0.0011, 0.3339, 0.566], ["C", 0.1667, 0.5, 0.5518], ["C", 0.3333, 0.8333, 0.5518], ["C", 0.1667, 1.0, 0.5518], ["C", 0.3333, 0.3333, 0.5518], ["C", 0.5, 0.6667, 0.5518], ["C", 0.5, 0.1667, 0.5518], ["C", 0.6667, 0.5, 0.5518], ["C", 0.8333, 0.8333, 0.5518], ["C", 0.6667, 1.0, 0.5518], ["C", 0.8333, 0.3333, 0.5518], ["C", 0.0, 0.6667, 0.5518], ["C", 0.0, 0.1667, 0.5518], ["Si", 0.1667, 0.5, 0.5087], ["Si", 0.3333, 0.8333, 0.5087], ["Si", 0.1667, 1.0, 0.5087], ["Si", 0.3333, 0.3333, 0.5087], ["Si", 0.5, 0.6667, 0.5087], ["Si", 0.5, 0.1667, 0.5087], ["Si", 0.6667, 0.5, 0.5087], ["Si", 0.8333, 0.8333, 0.5087], ["Si", 0.6667, 1.0, 0.5087], ["Si", 0.8333, 0.3333, 0.5087], ["Si", 0.0, 0.6667, 0.5087], ["Si", 0.0, 0.1667, 0.5087], ["C", 0.1667, 0.6667, 0.4943], ["C", 0.3333, 0.0, 0.4943], ["C", 0.1667, 0.1667, 0.4943], ["C", 0.3333, 0.5, 0.4943], ["C", 0.5, 0.8333, 0.4943], ["C", 0.5, 0.3333, 0.4943], ["C", 0.6667, 0.6667, 0.4943], ["C", 0.8333, 0.0, 0.4943], ["C", 0.6667, 0.1667, 0.4943], ["C", 0.8333, 0.5, 0.4943], ["C", 0.0, 0.8333, 0.4943], ["C", 0.0, 0.3333, 0.4943], ["Si", 0.1667, 0.6667, 0.4514], ["Si", 0.3333, 0.0, 0.4514], ["Si", 0.1667, 0.1667, 0.4514], ["Si", 0.3333, 0.5, 0.4514], ["Si", 0.5, 0.8333, 0.4514], ["Si", 0.5, 0.3333, 0.4514], ["Si", 0.6667, 0.6667, 0.4514], ["Si", 0.8333, 0.0, 0.4514], ["Si", 0.6667, 0.1667, 0.4514], ["Si", 0.8333, 0.5, 0.4514], ["Si", 0.0, 0.8333, 0.4514], ["Si", 0.0, 0.3333, 0.4514], ["C", 1.0, 0.5, 0.4372], ["C", 0.1667, 0.8333, 0.4372], ["C", 0.0, 0.0, 0.4372], ["C", 0.1667, 0.3333, 0.4372], ["C", 0.3333, 0.6667, 0.4372], ["C", 0.3333, 0.1667, 0.4372], ["C", 0.5, 0.5, 0.4372], ["C", 0.6667, 0.8333, 0.4372], ["C", 0.5, 1.0, 0.4372], ["C", 0.6667, 0.3333, 0.4372], ["C", 0.8333, 0.6667, 0.4372], ["C", 0.8333, 0.1667, 0.4372], ["Si", 1.0, 0.5, 0.3942], ["Si", 0.1667, 0.8333, 0.3942], ["Si", 0.0, 0.0, 0.3942], ["Si", 0.1667, 0.3333, 0.3942], ["Si", 0.3333, 0.6667, 0.3942], ["Si", 0.3333, 0.1667, 0.3942], ["Si", 0.5, 0.5, 0.3942], ["Si", 0.6667, 0.8333, 0.3942], ["Si", 0.5, 1.0, 0.3942], ["Si", 0.6667, 0.3333, 0.3942], ["Si", 0.8333, 0.6667, 0.3942], ["Si", 0.8333, 0.1667, 0.3942], ["C", 0.1667, 0.6667, 0.3798], ["C", 0.3333, 0.0, 0.3798], ["C", 0.1667, 0.1667, 0.3798], ["C", 0.3333, 0.5, 0.3798], ["C", 0.5, 0.8333, 0.3798], ["C", 0.5, 0.3333, 0.3798], ["C", 0.6667, 0.6667, 0.3798], ["C", 0.8333, 0.0, 0.3798], ["C", 0.6667, 0.1667, 0.3798], ["C", 0.8333, 0.5, 0.3798], ["C", 0.0, 0.8333, 0.3798], ["C", 0.0, 0.3333, 0.3798], ["H", 0.1667, 0.6667, 0.3555], ["H", 0.3333, 0.0, 0.3555], ["H", 0.1667, 0.1667, 0.3555], ["H", 0.3333, 0.5, 0.3555], ["H", 0.5, 0.8333, 0.3555], ["H", 0.5, 0.3333, 0.3555], ["H", 0.6667, 0.6667, 0.3555], ["H", 0.8333, 0.0, 0.3555], ["H", 0.6667, 0.1667, 0.3555], ["H", 0.8333, 0.5, 0.3555], ["H", 0.0, 0.8333, 0.3555], ["H", 0.0, 0.3333, 0.3555], ["Si", 0.9999, 0.4992, 0.0003], ["Si", 0.1639, 0.8303, 0.998], ["Si", 0.997, 0.9992, 0.0003], ["Si", 0.1653, 0.3318, 0.0026], ["Si", 0.3287, 0.6633, 0.0027], ["Si", 0.3281, 0.1638, 0.9981], ["Si", 0.4993, 0.5008, 0.0001], ["Si", 0.6702, 0.8323, 0.9992], ["Si", 0.5002, 0.9976, 0.9984], ["Si", 0.6688, 0.336, 0.9978], ["Si", 0.8346, 0.667, 0.0002], ["Si", 0.8316, 0.1667, 0.9998], ["C", 0.1648, 0.666, 0.0149], ["C", 0.3325, 0.9987, 0.0126], ["C", 0.1652, 0.165, 0.0147], ["C", 0.3329, 0.499, 0.0151], ["C", 0.5001, 0.8308, 0.0136], ["C", 0.4991, 0.3321, 0.0127], ["C", 0.6674, 0.6656, 0.0141], ["C", 0.8313, 0.0004, 0.0143], ["C", 0.665, 0.1674, 0.0134], ["C", 0.8331, 0.5001, 0.0137], ["C", 0.9993, 0.8329, 0.0141], ["C", 0.9984, 0.332, 0.0147], ["Si", 0.166, 0.6668, 0.0574], ["Si", 0.3332, 0.9999, 0.0562], ["Si", 0.1664, 0.1659, 0.0574], ["Si", 0.3335, 0.4997, 0.0578], ["Si", 0.5004, 0.8333, 0.057], ["Si", 0.5, 0.3325, 0.0565], ["Si", 0.667, 0.6666, 0.0571], ["Si", 0.8327, 1.0, 0.0571], ["Si", 0.6658, 0.167, 0.0567], ["Si", 0.8329, 0.4998, 0.057], ["Si", 0.0, 0.8332, 0.0569], ["Si", 0.9992, 0.3328, 0.0574], ["C", 0.1667, 0.5, 0.0715], ["C", 0.3333, 0.8333, 0.0715], ["C", 0.1667, 1.0, 0.0715], ["C", 0.3333, 0.3333, 0.0715], ["C", 0.5, 0.6667, 0.0715], ["C", 0.5, 0.1667, 0.0715], ["C", 0.6667, 0.5, 0.0715], ["C", 0.8333, 0.8333, 0.0715], ["C", 0.6667, 1.0, 0.0715], ["C", 0.8333, 0.3333, 0.0715], ["C", 0.0, 0.6667, 0.0715], ["C", 0.0, 0.1667, 0.0715], ["Si", 0.1667, 0.5, 0.1145], ["Si", 0.3333, 0.8333, 0.1145], ["Si", 0.1667, 1.0, 0.1145], ["Si", 0.3333, 0.3333, 0.1145], ["Si", 0.5, 0.6667, 0.1145], ["Si", 0.5, 0.1667, 0.1145], ["Si", 0.6667, 0.5, 0.1145], ["Si", 0.8333, 0.8333, 0.1145], ["Si", 0.6667, 1.0, 0.1145], ["Si", 0.8333, 0.3333, 0.1145], ["Si", 0.0, 0.6667, 0.1145], ["Si", 0.0, 0.1667, 0.1145], ["C", 0.1667, 0.6667, 0.1289], ["C", 0.3333, 0.0, 0.1289], ["C", 0.1667, 0.1667, 0.1289], ["C", 0.3333, 0.5, 0.1289], ["C", 0.5, 0.8333, 0.1289], ["C", 0.5, 0.3333, 0.1289], ["C", 0.6667, 0.6667, 0.1289], ["C", 0.8333, 0.0, 0.1289], ["C", 0.6667, 0.1667, 0.1289], ["C", 0.8333, 0.5, 0.1289], ["C", 0.0, 0.8333, 0.1289], ["C", 0.0, 0.3333, 0.1289], ["Si", 0.1667, 0.6667, 0.1718], ["Si", 0.3333, 0.0, 0.1718], ["Si", 0.1667, 0.1667, 0.1718], ["Si", 0.3333, 0.5, 0.1718], ["Si", 0.5, 0.8333, 0.1718], ["Si", 0.5, 0.3333, 0.1718], ["Si", 0.6667, 0.6667, 0.1718], ["Si", 0.8333, 0.0, 0.1718], ["Si", 0.6667, 0.1667, 0.1718], ["Si", 0.8333, 0.5, 0.1718], ["Si", 0.0, 0.8333, 0.1718], ["Si", 0.0, 0.3333, 0.1718], ["C", 1.0, 0.5, 0.186], ["C", 0.1667, 0.8333, 0.186], ["C", 0.0, 0.0, 0.186], ["C", 0.1667, 0.3333, 0.186], ["C", 0.3333, 0.6667, 0.186], ["C", 0.3333, 0.1667, 0.186], ["C", 0.5, 0.5, 0.186], ["C", 0.6667, 0.8333, 0.186], ["C", 0.5, 1.0, 0.186], ["C", 0.6667, 0.3333, 0.186], ["C", 0.8333, 0.6667, 0.186], ["C", 0.8333, 0.1667, 0.186], ["Si", 1.0, 0.5, 0.229], ["Si", 0.1667, 0.8333, 0.229], ["Si", 0.0, 0.0, 0.229], ["Si", 0.1667, 0.3333, 0.229], ["Si", 0.3333, 0.6667, 0.229], ["Si", 0.3333, 0.1667, 0.229], ["Si", 0.5, 0.5, 0.229], ["Si", 0.6667, 0.8333, 0.229], ["Si", 0.5, 1.0, 0.229], ["Si", 0.6667, 0.3333, 0.229], ["Si", 0.8333, 0.6667, 0.229], ["Si", 0.8333, 0.1667, 0.229], ["C", 0.1667, 0.6667, 0.2434], ["C", 0.3333, 0.0, 0.2434], ["C", 0.1667, 0.1667, 0.2434], ["C", 0.3333, 0.5, 0.2434], ["C", 0.5, 0.8333, 0.2434], ["C", 0.5, 0.3333, 0.2434], ["C", 0.6667, 0.6667, 0.2434], ["C", 0.8333, 0.0, 0.2434], ["C", 0.6667, 0.1667, 0.2434], ["C", 0.8333, 0.5, 0.2434], ["C", 0.0, 0.8333, 0.2434], ["C", 0.0, 0.3333, 0.2434], ["H", 0.1667, 0.6667, 0.2677], ["H", 0.3333, 0.0, 0.2677], ["H", 0.1667, 0.1667, 0.2677], ["H", 0.3333, 0.5, 0.2677], ["H", 0.5, 0.8333, 0.2677], ["H", 0.5, 0.3333, 0.2677], ["H", 0.6667, 0.6667, 0.2677], ["H", 0.8333, 0.0, 0.2677], ["H", 0.6667, 0.1667, 0.2677], ["H", 0.8333, 0.5, 0.2677], ["H", 0.0, 0.8333, 0.2677], ["H", 0.0, 0.3333, 0.2677], ["O", 0.3545, 0.6767, 0.6596], ["Hf", 0.8919, 0.9573, 0.8082], ["O", 0.8444, 0.1934, 0.6599], ["Hf", 0.3262, 0.5817, 0.7441], ["O", 0.1793, 0.3879, 0.7263], ["Hf", 0.0446, 0.3979, 0.6911], ["O", 0.5404, 0.6192, 0.8479], ["O", 0.7374, 0.485, 0.8457], ["N", 0.6775, 0.3464, 0.957], ["O", 0.7742, 0.1237, 0.8966], ["O", 0.7322, 0.6088, 0.7215], ["O", 0.1874, 0.6221, 0.7137], ["Hf", 0.0686, 0.1864, 0.7512], ["O", 0.0284, 0.4489, 0.7709], ["N", 0.3441, 0.1735, 0.665], ["N", 0.9899, 0.9999, 0.9616], ["Hf", 0.0807, 0.916, 0.8645], ["Hf", 0.3316, 0.8016, 0.6892], ["N", 0.1237, 0.6481, 0.8291], ["N", 0.0336, 0.9852, 0.773], ["O", 0.3216, 0.6521, 0.9642], ["Hf", 0.8168, 0.2704, 0.7469], ["N", 0.5315, 0.9349, 0.7916], ["O", 0.1761, 0.2913, 0.7914], ["O", 0.0338, 0.8058, 0.7268], ["Hf", 0.9549, 0.3328, 0.8797], ["O", 0.3625, 0.1622, 0.7788], ["O", 0.6028, 0.1319, 0.85], ["Hf", 0.7255, 0.6579, 0.8708], ["O", 0.8779, 0.6978, 0.9032], ["O", 0.7032, 0.82, 0.8946], ["N", 0.8713, 0.6212, 0.776], ["O", 0.6629, 0.3187, 0.6596], ["Hf", 0.8505, 0.7773, 0.7497], ["Hf", 0.8341, 0.0263, 0.6837], ["O", 0.8381, 0.6692, 0.9615], ["N", 0.5102, 0.9862, 0.959], ["O", 0.1658, 0.3353, 0.9648], ["Hf", 0.4976, 0.1514, 0.6883], ["N", 0.1998, 0.147, 0.7231], ["Ca", 0.5971, 0.678, 0.6932], ["Hf", 0.8491, 0.8387, 0.9352], ["O", 0.8211, 0.6531, 0.6613], ["O", 0.0561, 0.289, 0.9125], ["O", 0.5833, 0.4736, 0.8951], ["O", 0.9869, 0.5003, 0.6598], ["Hf", 0.3691, 0.4568, 0.8751], ["O", 0.4072, 0.2996, 0.8471], ["Hf", 0.1343, 0.1655, 0.9349], ["Hf", 0.4952, 0.7929, 0.9399], ["Hf", 0.136, 0.4551, 0.8117], ["O", 0.6522, 0.0963, 0.7256], ["N", 0.7054, 0.794, 0.782], ["Hf", 0.9129, 0.6103, 0.8197], ["O", 0.9097, 0.3089, 0.8325], ["O", 0.0522, 0.999, 0.9029], ["O", 0.1574, 0.8194, 0.9617], ["Ca", 0.1263, 0.9584, 0.6857], ["O", 0.4436, 0.4987, 0.7281], ["N", 0.8424, 0.1122, 0.7761], ["N", 0.677, 0.824, 0.9596], ["N", 0.1733, 0.3477, 0.6645], ["Hf", 0.3084, 0.8462, 0.8089], ["N", 0.8942, 0.4464, 0.7184], ["O", 0.7793, 0.3608, 0.8981], ["O", 0.4908, 0.4843, 0.6624], ["O", 0.1892, 0.8176, 0.6604], ["O", 0.8236, 0.1724, 0.9626], ["Hf", 0.6292, 0.9521, 0.8741], ["O", 0.4269, 0.8017, 0.8466], ["Hf", 0.6419, 0.9335, 0.7525], ["O", 0.0657, 0.0758, 0.8383], ["O", 0.3144, 0.3102, 0.908], ["Hf", 0.7136, 0.1423, 0.8105], ["Hf", 0.2284, 0.6725, 0.8728], ["O", 0.7335, 0.9656, 0.8342], ["Hf", 0.8806, 0.5311, 0.931], ["N", 0.2166, 0.8058, 0.7686], ["Ca", 0.5854, 0.4164, 0.759], ["Hf", 0.5902, 0.2977, 0.8698], ["Hf", 0.2211, 0.9957, 0.7513], ["Hf", 0.2599, 0.1764, 0.8153], ["O", 0.4749, 0.8989, 0.904], ["N", 0.0037, 0.4987, 0.9613], ["N", 0.9775, 0.0068, 0.6618], ["Hf", 0.156, 0.4867, 0.9365], ["O", 0.3421, 0.979, 0.7127], ["O", 0.6693, 0.8605, 0.6599], ["N", 0.8975, 0.7814, 0.8385], ["O", 0.1991, 0.8394, 0.8833], ["O", 0.9348, 0.1999, 0.7166], ["O", 0.7776, 0.8919, 0.7218], ["Ca", 0.3066, 0.9664, 0.9286], ["Hf", 0.4858, 0.342, 0.9373], ["O", 0.495, 0.9902, 0.661], ["O", 0.6979, 0.2791, 0.7815], ["Hf", 0.0379, 0.63, 0.7489], ["O", 0.5028, 0.1855, 0.9079], ["N", 0.3159, 0.1706, 0.9586], ["Hf", 0.768, 0.4877, 0.6906], ["N", 0.0538, 0.5379, 0.9009], ["N", 0.1897, 0.4433, 0.8563], ["O", 0.3519, 0.6067, 0.9053], ["O", 0.4964, 0.501, 0.9627], ["Hf", 0.5325, 0.7449, 0.8119], ["O", 0.5759, 0.3278, 0.7135], ["Hf", 0.3159, 0.3293, 0.6934], ["O", 0.4705, 0.7772, 0.7236], ["O", 0.2454, 0.9817, 0.8293], ["N", 0.3424, 0.6065, 0.791], ["Hf", 0.6738, 0.1641, 0.9351]]}, "definitions": "The barrier for holes is the channel's valence edge less the insulator's, and that for electrons is the insulator's conduction edge less the channel's. By our own rule, the glass's valence edge passes over one filled level for every 20 anions, which in oxides usually puts it 0.2 to 0.7 eV under the highest, and with nitrogen can put it further. Its conduction edge passes over up to as many empty levels that are spread over fewer than ten atoms.", "run_times": ["r²SCAN and HSE06 on the channel's crystal (8 atoms): 8 s on 16 vCPUs (Intel Xeon).", "melt, quench and vibrations of the glass with PET-MAD, 6 runs (106 atoms): 1,620 to 2,416 s each on 4 vCPUs (AMD EPYC).", "r²SCAN relaxation of the glass in the DFT code, 6 runs (106 atoms): 438 to 1,194 s each on 16 vCPUs (Intel Xeon).", "levels of the glass in the DFT code, once with HSE06 and twice with dielectric-dependent PBE0, 6 runs (106 atoms): 785 to 1,498 s each on 16 vCPUs (Intel Xeon).", "melt and quench of the insulator on the channel with PET-MAD, 10 runs (279 atoms): 1,269 to 1,679 s each on 16 vCPUs (AMD EPYC, Intel Xeon).", "r²SCAN relaxation of the stack in the DFT code, 10 runs (375 atoms): 412 to 892 s each on 16 vCPUs (Intel Xeon)."]}